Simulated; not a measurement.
{"formula": "BaBiCoO4", "space_group": "P-1", "property": "effective masses", "method": {"name": "r²SCAN+U without spin–orbit coupling or phonons, as the bare bands' conductivity masses, averaged over each edge's carriers at 300 K", "program": "The DFT code and BoltzTraP2 26.3.1"}, "notes": ["A carrier's mass is the harmonic mean over directions.", "The distance to the next band is the least at one k-point, among the states within 0.1 eV of the edge.", "The moments are held in their order, which a real crystal may have lost at 300 K. Another order, even of nearly the same energy, can halve or double a heavy mass.", "Values are capped at 50 mₑ. A heavier mass is only rough, and the interpolation's noise can make it far too light.", "These masses can depend strongly on the U, and with the same U two codes differed by a quarter in one of our tests. Real carriers in such a crystal may hop as small polarons, which are left out.", "The remaining notes are on the crystal's structure and ground state.", "In our tests on oxides, the gap in r²SCAN with a U missed measured ones by 0.5 eV on average, and was about as often too wide as too narrow.", "r²SCAN+U can choose the wrong magnetic order, or give one to a crystal that really has none.", "With a U, an order of the d orbitals can distort a crystal far more than it really does."], "caution": "Some of these results are doubtful; see the notes after them.", "values": {"electron_mass_mₑ": 38, "electron_masses_by_direction_mₑ": {"at 5° from b": 16, "at 22° from [11−1]": "over 50", "at 20° from [101]": "over 50"}, "electron_density_of_states_mass_mₑ": 18, "effective_density_of_conduction_states_at_300_K_per_cm3": 1.9e+21, "distance_to_the_next_conduction_band_of_its_spin_eV": 0.0, "hole_mass_mₑ": 21, "hole_masses_by_direction_mₑ": {"at 9° from [10−1]": 10, "at 3° from [110]": 39, "at 9° from [1−11]": "over 50"}, "hole_density_of_states_mass_mₑ": 12, "effective_density_of_valence_states_at_300_K_per_cm3": 1.1e+21, "distance_to_the_next_valence_band_of_its_spin_eV": 0.11}, "structure": {"cell": {"a": 5.491, "b": 6.892, "c": 7.671, "alpha": 65.92, "beta": 77.62, "gamma": 89.33}, "sites": [["Ba", "2i", 0.2457, 0.2387, 0.0244], ["Bi", "2i", 0.4058, 0.2322, 0.5298], ["Co", "2i", 0.1387, 0.6725, 0.2937], ["O", "2i", 0.0638, 0.0933, 0.7338], ["O", "2i", 0.2241, 0.5741, 0.1141], ["O", "2i", 0.2343, 0.5038, 0.5512], ["O", "2i", 0.438, 0.8711, 0.2309]], "relaxed_in": "r²SCAN+U (U = 2.3 eV on Co)", "starting_structure": "a calculated one from the Alexandria database"}, "ground_state": {"method": "r²SCAN+U", "program": "dft", "energy_above_hull_meV_per_atom": 92, "magnetic_order": "antiferromagnetic"}, "notes_on_the_results": {"notes": ["Electrons: 15.7 mₑ at 5° from b, 79 at 22° from [11−1] and 420 at 20° from [101], with a harmonic mean of 38.0. Their density-of-states mass, with all bands and valleys, is 18.2 mₑ. At the edge's own wavevector, the next band of its spin lies 0.04 eV higher. Among the states within 0.1 eV of the edge, that vertical distance falls to zero.", "Holes: 10.4 mₑ at 9° from [10−1], 38.6 at 3° from [110] and 56 at 9° from [1−11], with a harmonic mean of 21.5. Their density-of-states mass, with all bands and valleys, is 12.1 mₑ. At the edge's own wavevector, the next band of its spin lies 0.22 eV lower. Among the states within 0.1 eV of the edge, that vertical distance falls to about 0.11 eV.", "The magnetic cell is twice as large as the crystal's primitive cell. That folds the bands, so the next band can be the same one, brought from another wavevector.", "The remaining notes are on the crystal's structure and ground state.", "The crystal's relaxation began in space group P2_1/m with 14 atoms in the primitive cell, and didn't keep that symmetry."], "on_the_method": {"known_error": "We have no test on magnets or on bands as narrow as its electrons' and holes', whose masses depend strongly on the functional and the U, and whose real carriers often hop as small polarons."}}, "run_times": {"this_property": ["r²SCAN+U single point with band energies, 5 runs (28 atoms, 90 k-points, spin-polarised): from 37 s (bands at 1 k-point) to 2.7 min (bands at 320 k-points) on 16 vCPUs (AMD EPYC), summing to 8.3 min.", "BoltzTraP2, band interpolation and Boltzmann transport (28 atoms, 20 bands, 207 irreducible k-points): 6 s on 4 vCPUs (AMD EPYC).", "Together these used 2.2 vCPU-hours."]}}